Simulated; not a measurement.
{"step": "CH3CH2CH2* → CH3CH2CH* + H*", "face": "Mo₃Si(110)", "about": "Part of a network of reactions for the thermal atomic layer deposition of Mo3Si on itself. The slab was cut from the crystal at rev-vdW-DF2's lattice (a = 4.891 Å), and is 6.7 Å thick, with its lowest 44% of atoms held and Si outermost. In rev-vdW-DF2 it had the lowest surface energy of 15 endings of 5 low-index faces that aren't polar, each in its smallest cell, at chemical potentials midway between those of the film's equilibria with its two neighbouring solids. In rev-vdW-DF2's tests of this slab with Cl, CO and an adatom, a finer k-mesh than the energies' moved an energy of adsorption by up to 0.008 eV (0.5%), a wider cell (where the site was the same) by 0.005 eV (0.3%), and more held layers by 0.05 eV (3.1%), where the percentages are of those energies' mean size.", "method": "Plane-wave PAW DFT in our DFT code. rev-vdW-DF2 made the structures and vibrations, from starts that learned potentials proposed, and r²SCAN+rVV10, optB88-vdW and RPBE are single points on those structures. optB88-vdW is close kin to rev-vdW-DF2, so their agreement shows little, and RPBE has no dispersion, so it binds large fragments too weakly. A star marks what is adsorbed. Each fragment is alone in its cell on a clean face, where a film that grows is crowded and rough. Energies are electronic, with no zero-point energy unless they say so. The slab is Mo48Si24, with its lowest 32 atoms held, in a cell of 1.35 nm² by 25 Å, with a dipole correction. Its k-mesh is 2×2 shifted for structures and 3×3 shifted for energies, which are extrapolated from a Gaussian smearing of 0.2 eV. Each energy had a search for lower electronic states. rev-vdW-DF2's also tested for a magnet, and the other methods have spin only where it found one. Wavenumbers are with the slab held still, so by the reduced mass the stretch of a bond to one of its atoms is too low, by up to about half where that atom is much the lighter. Reactants and products are each at their lowest found, and apart, from runs that aren't among those timed here. Atoms count as bonded within 1.22 times the sum of their covalent radii plus 0.1 Å, and hollows of different stacking aren't told apart.", "search": "The learned potential PET-MAD began 18 scans and 40 guesses with the bonds half made, and refined the lowest, which it also tried at 24 other places. Another learned potential climbed from 32 copies of the lowest tops. DFT tried 4 of the lowest paths, and a lower one may exist. Moves between sites and conformers are taken to be faster than the step. One calculator jumped between all these structures, which is the likely cause of any warning on its trajectory's energy.", "known_errors": ["Against 15 barriers of small molecules on Ru, Rh, Ir and NiAl, derived from measurements (three are those of functionals that match molecular beams, one of them RPBE), the mean absolute error was 0.41 eV (46% of the mean size) in rev-vdW-DF2, 0.50 (55%) in r²SCAN+rVV10, 0.35 (39%) in optB88-vdW and 0.16 (18%) in RPBE. On average rev-vdW-DF2 put the 7 from the gas 0.56 eV (77%) too low, the 5 splittings on the surface 0.29 eV (31%) too low and the 3 recombinations 0.28 eV (22%) too high. In rev-vdW-DF2, 29 differences between them of over 0.2 eV (0.87 on average) were 58% off, and 86% had the right sign. So rev-vdW-DF2 missed our pass mark (0.2 eV and 25%, with differences under 50% off and 85% right in sign). RPBE met it. Trends between faces are barely tested. No measured case had a halogen, a precursor or a large ligand, or was on Mo or a silicide.", "A random 162 steps were searched again on PET-MAD alone, about three times as hard and from another seed. In rev-vdW-DF2 its top was over 0.1 eV lower (about 14% of a typical barrier) in 24, and that much higher in 11. Only 10 of the lower ones were converged saddles that lead to the products, and those were at most 0.5 eV lower.", "As a test of the program alone, VASP made r²SCAN+rVV10 single points on the same structures for 1099 steps of smaller fragments without spin. Its barriers differed from our DFT code's by a mean 0.004 eV (0.6% of their mean size), and by at most 0.03."], "outcome": "The top is a saddle that was converged on DFT's forces, with a negative curvature along its mode. DFT relaxations from its two sides gave the structures before and after it. Those could stop at 0.05 eV/Å, so either may be a shelf and no true minimum.", "top_above_the_reactants_eV": {"rev-vdW-DF2": 0.89, "r²SCAN+rVV10": 0.98, "optB88-vdW": 0.96, "RPBE": 0.96, "range": "0.09 eV, 9% of their mean size (0.09 eV without RPBE)"}, "reaction_energy_eV": {"rev-vdW-DF2": 0.66, "r²SCAN+rVV10": 0.7, "optB88-vdW": 0.74, "RPBE": 0.77, "range": "0.11 eV, 15% of their mean size (0.08 eV without RPBE)", "signs": "agree"}, "rates": {"about": "By transition-state theory, at kT/h over the highest in free energy of the top and the two sides, with no tunnelling, diffusion or count of equivalent paths. Where two fragments meet, a constant is per site, and is to be multiplied by both coverages. The adsorbate's atoms vibrate harmonically on a rigid slab, with imaginary modes and those under 50 cm⁻¹ raised to that, which understates the entropy of what is loosely bound.", "°C": [200, 300, 400], "forward": {"rev-vdW-DF2_zero_point_change_to_the_top_eV": -0.14, "rev-vdW-DF2_prefactor_over_the_top_at_300_°C_per_s": "7.3e+12", "log10_rate_constant_per_s": {"rev-vdW-DF2": [4.8, 6.3, 7.3], "r²SCAN+rVV10": [3.9, 5.5, 6.7], "optB88-vdW": [4.1, 5.7, 6.8], "RPBE": [4.1, 5.7, 6.8], "range": [0.9, 0.8, 0.6], "range_without_RPBE": [0.9, 0.8, 0.6]}}, "backward": {"rev-vdW-DF2_zero_point_change_to_the_top_eV": -0.03, "rev-vdW-DF2_prefactor_over_the_top_at_300_°C_per_s": "1.3e+13", "log10_rate_constant_per_s": {"rev-vdW-DF2": [10.8, 11.3, 11.6], "r²SCAN+rVV10": [10.4, 10.9, 11.3], "optB88-vdW": [10.9, 11.4, 11.7], "RPBE": [11.4, 11.7, 12.0], "range": [1.0, 0.8, 0.7], "range_without_RPBE": [0.5, 0.5, 0.4]}}}, "in_rev-vdW-DF2": {"apart": {"CH3CH2CH2*": "C to 1 Si", "CH3CH2CH*": "C to 1 Mo and 1 Si", "H*": "H to 3 Mo"}, "along_the_path": {"before": {"eV_against_the_top_on_the_structures_mesh": -0.89, "parting_C1–H3_Å": 1.1, "bonded": "C to 1 Si"}, "top": {"eV_against_the_top_on_the_structures_mesh": 0.0, "parting_C1–H3_Å": 1.78, "bonded": "C to 1 Mo and 1 Si; H to 1 Mo"}, "after": {"eV_against_the_top_on_the_structures_mesh": -0.2, "parting_C1–H3_Å": 2.39, "bonded": "C to 1 Mo and 1 Si; H to 1 Mo and 1 Si"}}, "at_the_top": {"bonds_to_the_slab_Å": {"C1–Si(s)": [1.89], "C1–Mo(s)": [2.36], "H3–Mo(s)": [1.77]}, "own_bonds_Å": {"C1–C4": 1.52, "C4–C7": 1.53}, "bader_charge_e": -0.96, "bader_charges_e": {"C1": -0.85, "C4": 0.07, "C7": 0.03}, "work_function_eV": {"clean": 4.7, "with_it": 4.51}, "d_band_centre_of_the_bonded_atoms_when_clean_eV": -0.28, "largest_move_of_a_slab_atom_Å": 0.14, "wavenumbers_cm-1": "827i 54 71 114 190 225 286 436 467 568 770 892 932 1000 1033 1066 1188 1248 1288 1356 1418 1439 1446 1682 2890 2917 2928 2961 2994 3007", "structure_Å": "C1 0.00 0.00 1.45; H2 0.80 0.67 1.79; H3 1.28 -1.18 1.10; C4 -0.70 -0.68 2.61; H5 -1.53 -1.30 2.24; H6 0.00 -1.39 3.10; C7 -1.22 0.33 3.64; H8 -1.68 -0.18 4.49; H9 -0.41 0.96 4.02; H10 -1.98 0.99 3.18; Mo(s) 0.60 -1.13 -0.54; Si(s) -1.04 0.82 0.10"}}, "run_times": ["a search for a fragment's poses with the learned potential PET-MAD (82 atoms): 329 s on 16 vCPUs (AMD EPYC).", "a search for a step's saddles with the learned potential PET-MAD (82 atoms): 1,200 s on 16 vCPUs (AMD EPYC).", "rev-vdW-DF2 search for a saddle and its ends in our DFT code, with the learned potential PET-MAD choosing the steps, 2 runs (82 atoms): 373 to 778 s each on 16 vCPUs (AMD EPYC).", "rev-vdW-DF2 relaxation of a slab in our DFT code (72 atoms): 31 s on 16 vCPUs (AMD EPYC).", "rev-vdW-DF2 single point on a slab in our DFT code, with a search for lower electronic states, 3 runs (72 to 82 atoms): 15 to 265 s each on 16 vCPUs (AMD EPYC).", "r²SCAN+rVV10 single point on a slab in our DFT code, with a search for lower electronic states, 2 runs (72 to 82 atoms): 108 to 170 s each on 16 vCPUs (AMD EPYC).", "optB88-vdW single point on a slab in our DFT code, with a search for lower electronic states, 2 runs (72 to 82 atoms): 43 to 107 s each on 16 vCPUs (AMD EPYC).", "RPBE single point on a slab in our DFT code, with a search for lower electronic states, 2 runs (72 to 82 atoms): 35 to 61 s each on 16 vCPUs (AMD EPYC, Intel Xeon).", "searches for saddles and their ends with a learned potential, and not DFT (82 atoms): 7 s on one shared H100.", "rev-vdW-DF2 force constants of an adsorbate by finite differences in our DFT code, 2 runs (82 atoms): 423 to 451 s each on 16 vCPUs (AMD EPYC)."]}